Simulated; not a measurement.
{"formula": "Rb3Pa2NpTe6", "space_group": "C2/m", "property": "altermagnetism and spin splitting", "method": {"name": "r²SCAN+rVV10", "program": "dft", "known_error": "Its classing of a given order agreed with a second analysis for all 137 antiferromagnets in our tests, so it is as sure as the calculated order and structure."}, "notes": ["These values belong to the calculated collinear order, which may well not be the real one, and another order would have others.", "In the calculated order, spins are parallel out to 7.83 Å, and opposed in all of the Pa–Pa pairs at 8.94 Å and in none of the Np–Pa pairs at 8.95 Å. The real crystal's pattern can be another.", "The values leave out spin–orbit coupling.", "The remaining notes are on the crystal's structure and ground state.", "Few compounds of Pa have been made, so a missing competing phase is likelier than usual.", "A partly filled 5f shell has several states in r²SCAN, and a calculation can end in one that is up to 0.1 eV per atom above the lowest, with another gap and another ranking of the magnetic orders. In our tests, r²SCAN's volumes for metals with moments on uranium, plutonium or americium ran from 6% too small to 15% too large.", "The moments on protactinium and neptunium are the spins alone, without the orbital moment, which opposes the spin and is usually as large or larger. The real moments on protactinium and neptunium, and their order, may be quite different, and in many such metals they vanish.", "DFT can miss strong correlation in the 5f bands of protactinium and neptunium, so the real states at the Fermi level may be quite different.", "r²SCAN+rVV10 can give a metal moments that are too large, or that the real one lacks, and can choose the wrong order."], "caution": "The crystal's structure or ground state is in some doubt; see the notes after the results.", "values": {"is_altermagnet": false, "largest_spin_moment_within_a_sphere_μB": 3.95}, "structure": {"cell": {"a": 7.732, "b": 13.619, "c": 8.979, "beta": 107.17}, "sites": [["Rb", "2a", 0, 0, 0], ["Rb", "4g", 0, 0.3351, 0], ["Pa", "4h", 0, 0.1691, 0.5], ["Np", "2d", 0, 0.5, 0.5], ["Te", "4i", 0.2311, 0, 0.707], ["Te", "8j", 0.2391, 0.3328, 0.7104]], "relaxed_in": "r²SCAN+rVV10", "starting_structure": "a calculated one from the Alexandria database"}, "ground_state": {"method": "r²SCAN+rVV10", "program": "dft", "energy_above_hull_meV_per_atom": 19, "magnetic_order": "antiferromagnetic", "kind_of_order_is_decided_in_this_method": false}, "notes_on_the_results": {"notes": ["It isn't an altermagnet, since a translation takes one spin's atoms to the other's, which makes the two spins' bands the same at every k-point. None of the orders that were searched is one.", "The remaining notes are on the crystal's structure and ground state.", "The magnetic order is undecided, since the lowest states are too close to rank with confidence."]}}